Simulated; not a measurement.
{"formula": "BaMnSnF6", "space_group": "P3", "property": "refractive index and optical absorption", "method": {"name": "r²SCAN+U by independent particles, moved to HSE06's gap, without excitons, local fields, phonons or spin–orbit coupling", "program": "dft", "known_error": "We have no test on magnets, and in our tests on 54 other crystals with direct gaps over 1.2 eV, it missed the refractive index measured below the gap by 3% on average."}, "notes": ["In a magnet one shift for all transitions is crude, and those within an ion's own shell, which colour many such crystals, are missing.", "The onsets share the error of HSE06's gap. We have no test on such salts of divalent manganese, and in our tests on ten ionic halides without moments, to which it gave 4 to 6 eV, HSE06 was 1.1 to 2.6 eV narrower than the measured band gap.", "The remaining notes are on the crystal's structure and ground state.", "In our tests on five chlorides and bromides, the gap in r²SCAN with a U was up to 1.5 eV too narrow. We have tested no fluoride, whose gap may be several eV too narrow.", "r²SCAN+U can choose the wrong magnetic order, or give one to a crystal that really has none."], "caution": "Some of these results are doubtful; see the notes after them.", "values": {"refractive_index_at_long_wavelengths": 1.67, "electronic_permittivity": 2.77, "refractive_index_at_589_nm": 1.69, "refractive_index_at_589_nm_by_polarisation": {"across c": 1.71, "along c": 1.65}, "birefringence_at_long_wavelengths": 0.046, "birefringence_at_589_nm": 0.053, "abbe_number": 39, "onset_of_direct_absorption_at_1_per_μm_eV": 5.45, "onset_above_band_gap_eV": 0.12, "onset_of_direct_absorption_at_10_per_μm_eV": 5.88, "direct_absorption_at_589_nm_per_μm": 0, "efficiency_of_an_ideal_solar_cell_0.5_μm_thick_by_direct_absorption_percent": 0.0}, "structure": {"cell": {"a": 6.056, "c": 4.402}, "sites": [["Ba", "1a", 0, 0, 0], ["Mn", "1b", "1/3", "2/3", 0.3502], ["Sn", "1c", "2/3", "1/3", 0.4294], ["F", "3d", 0.0827, 0.7726, 0.5275], ["F", "3d", 0.4547, 0.0252, 0.0979]], "relaxed_in": "r²SCAN+U (U = 1.7 eV on Mn)", "starting_structure": "a calculated one from the Alexandria database"}, "ground_state": {"method": "r²SCAN+U", "program": "dft", "energy_above_hull_meV_per_atom": 53, "magnetic_order": "antiferromagnetic", "kind_of_order_is_decided_in_this_method": false}, "notes_on_the_results": {"notes": ["Every transition is moved up by 0.92 eV, which makes the least direct gap 5.34 eV, as in HSE06. That is also its band gap.", "The transition across r²SCAN+U's least direct gap is weak: its Kane energy 2|p|²/m is 0.13 eV, as a mean over polarisations (0.19 across c and 0.00 along c). The first transition at that point whose mean Kane energy is 1 eV or more lies 0.51 eV higher.", "Some polarisation reaches 1 per μm at 5.42 eV, and at 5.92 eV all of them do, a spread of 0.50 eV. By axis, it is first reached at 5.43 eV across c and 5.92 eV along c.", "Up to 12 eV, the mean ε₂, smoothed, has peaks of 3.1 at 6.6 eV and 2.8 at 9.8 eV.", "The order of its spins splits polarisations that the given structure makes alike, so the spread of the onsets is unsure, and the birefringence may owe something to that order.", "The remaining notes are on the crystal's structure and ground state.", "The magnetic order is undecided, since the lowest states are too close to rank with confidence.", "The gap depends on the order: in r²SCAN+U and on the same k-points, another state, with a net moment of 5.0 μB per formula unit, has a gap that is 0.05 eV narrower."]}, "run_times": {"this_property": ["HSE06 single point with band energies (18 atoms, 3×3×3 k-mesh, bands at 7 k-points, spin-polarised): 66 s on 16 vCPUs (AMD EPYC).", "r²SCAN+U single point with independent-particle optics, 2 runs (18 atoms, 144 k-points, spin-polarised): 1.8 min (1 k-point for the optics, 53 empty bands) and 67 min (79 empty bands) on 16 vCPUs (AMD EPYC).", "Together these used 19 vCPU-hours."]}}